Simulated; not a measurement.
{"formula": "Sc6As3P2Te", "space_group": "C2/m", "property": "electric field gradients and quadrupole couplings", "method": {"name": "r²SCAN", "program": "dft", "known_error": "In our tests on 74 crystals, 83 quadrupole couplings of various elements lay typically 10% from the measured ones, and within 25% four times in five, though small ones can be far off."}, "notes": ["The gradients are for atoms at rest. Vzz is the tensor's principal value of largest size. A coupling is the size of eQVzz/h, for the isotope's tabulated quadrupole moment Q (Stone, IAEA, INDC(NDS)-0833, 2021). A site's number counts its element's sites in the structure's order.", "Spin–orbit coupling is left out, which can move the gradients at and beside Te. In our tests it moved some heavy elements' by next to nothing, and Bi's in Bi₂Se₃ by over half."], "caution": "Some of these results are doubtful; see the notes after them.", "structure": {"cell": {"a": 16.886, "b": 3.878, "c": 7.793, "beta": 103.11}, "sites": [["Sc", "4i", 0.1701, 0, 0.0795], ["Sc", "4i", 0.1761, 0, 0.596], ["Sc", "4i", 0.4956, 0, 0.227], ["As", "2a", 0, 0, 0], ["As", "4i", 0.3369, 0, 0.6674], ["P", "4i", 0.3322, 0, 0.1652], ["Te", "2c", 0, 0, 0.5]], "relaxed_in": "r²SCAN", "starting_structure": "a calculated one from the Alexandria database"}, "values": {"sites": {"Sc1": {"Vzz_1e21_V_per_m2": -0.17, "asymmetry": 0.04, "isotope": "45Sc", "quadrupole_coupling_size_MHz": 0.896, "highest_NQR_line_MHz": 0.192}, "Sc2": {"Vzz_1e21_V_per_m2": 0.23, "asymmetry": 0.08, "isotope": "45Sc", "quadrupole_coupling_size_MHz": 1.23, "highest_NQR_line_MHz": 0.264}, "Sc3": {"Vzz_1e21_V_per_m2": -0.5, "asymmetry": 0.36, "isotope": "45Sc", "quadrupole_coupling_size_MHz": 2.64, "highest_NQR_line_MHz": 0.558}, "As1": {"Vzz_1e21_V_per_m2": 3.91, "asymmetry": 0.07, "Vzz_axis": "towards a neighbouring Sc", "isotope": "75As", "quadrupole_coupling_size_MHz": 29.4, "highest_NQR_line_MHz": 14.7}, "As2": {"Vzz_1e21_V_per_m2": -2.52, "asymmetry": 0.15, "Vzz_axis": "towards a neighbouring Sc", "isotope": "75As", "quadrupole_coupling_size_MHz": 19.0, "highest_NQR_line_MHz": 9.52}, "P": {"Vzz_1e21_V_per_m2": -0.34, "asymmetry": 0.39}, "Te": {"Vzz_1e21_V_per_m2": 1.54, "asymmetry": 0.29}}}, "ground_state": {"method": "r²SCAN", "program": "dft", "energy_above_hull_meV_per_atom": 36, "magnetic_order": "none"}, "notes_on_the_results": {"notes": ["By Löwdin's projections, As1's p orbital along the axis of Vzz holds 1.38 electrons, and the two across it 1.39 each on average; As2's p orbital along the axis of Vzz holds 1.40 electrons, and the two across it 1.39 each on average. These counts move charge from anions to cations, so they compare only between sites with like neighbours, and to about 0.03 electron. In our tests an imbalance of under 0.2 electron followed the gradient poorly.", "At Sc1, Sc2, Sc3, P and Te, a coarser mesh of k-points may change the gradient by up to a quarter, or by 0.04 × 10²¹ V/m² where it is small."]}, "run_times": {"this_property": ["r²SCAN single point with electric field gradients, 2 runs (12 atoms): 11 s (392 k-points) and 25 s (864 k-points) on 16 vCPUs (AMD EPYC).", "r²SCAN single point (12 atoms, 392 k-points): 25 s on 16 vCPUs (AMD EPYC).", "Together these used 16 vCPU-minutes."]}}